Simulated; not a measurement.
{"formula": "V3Cr2Ga", "space_group": "P4/mmm", "property": "magnetic ground state among collinear orders", "method": {"name": "r²SCAN", "program": "dft", "known_error": "On metals of V to Ni other than oxides and halides in our tests, it told rightly whether a magnet has a net moment or is an antiferromagnet in 82 of 96, made strong magnets' net moments 14% too large on average, and gave moments to 13 of 22 that have no magnetic order. Its competing phases and elements may have used any of our builds. Put on one zero, their energies agreed within 0.13 meV per atom in nine of ten, but about one magnetic run in fifty ended in another state."}, "notes": ["The moments are spins alone, and a site's is that within a sphere whose radius is about 0.4 of its atom's shortest bond.", "A label such as V1 counts that element's sites, in the structure's order.", "r²SCAN puts the magnetic metals Cr, Fe and Co too low in energy beside many of their compounds, so one that has been made can seem unstable, most of all where that element is among its competing phases.", "Plain r²SCAN's moments in the antiferromagnetic metals that we tested were about right where the measured ones are large, but 1 to 2 μB too high where those are about 2 μB or less. Plain r²SCAN also gives moments, small or large, to many metals that have no magnetic order."], "caution": "Some of these results are doubtful; see the notes after them.", "structure": {"cell": {"a": 3.037, "c": 8.658}, "sites": [["V", "1a", 0, 0, 0], ["V", "2g", 0, 0, 0.3213], ["Cr", "2h", 0.5, 0.5, 0.169], ["Ga", "1d", 0.5, 0.5, 0.5]], "relaxed_in": "r²SCAN", "starting_structure": "a calculated one from the Alexandria database"}, "values": {"magnetic_order": "antiferromagnetic", "kind_of_order_is_decided_in_this_method": true, "net_moment_μB_per_formula_unit": 0.0, "site_moments_μB": {"V1": [1.17, -1.17], "V2": [1.42, -1.42], "Cr": [1.57, -1.57]}, "list_of_orders": [{"order": "the ground state's order (spins opposed in all of the Cr–V2 pairs at 2.52 Å and all of the V2–V2 pairs at 3.09 Å)", "energy_meV_per_magnetic_atom": -25}, {"order": "Cr opposed to V (spins opposed in all of the Cr–V2 pairs at 2.52 Å and none of the V2–V2 pairs at 3.09 Å) (1.0 μB on V)", "energy_meV_per_magnetic_atom": 0}]}, "ground_state": {"method": "r²SCAN", "program": "dft", "energy_above_hull_meV_per_atom": 87}, "notes_on_the_results": {"notes": ["By their coarse meshes of k-points, the list's energies can be several meV off.", "Spins are opposed in all of the Cr–V2 pairs at 2.52 Å and in all of the Cr–V1 pairs at 2.60 Å. The spins form alternating (001) layers, 1.3 to 3.1 Å apart.", "This is the lowest state found from 44 collinear starts. The list's distances and energies, per V or Cr atom, are from rougher runs with fewer k-points, on one structure close to the final one. With the two compared states relaxed and with the full k-points, this state lies 26 meV per V or Cr atom below the state without moments."]}}